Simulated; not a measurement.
{"formula": "La4Cu3Si", "space_group": "Pmm2", "property": "magnetic ground state among collinear orders", "method": {"name": "r²SCAN", "program": "dft", "known_error": "On metals with no moment on V to Ni or in an f shell in our tests, it told rightly whether a magnet has a net moment or is an antiferromagnet in 4 of 7, gave moments to 7 of 18 that have no magnetic order, and made weak magnets' moments several times too large. Its competing phases and elements may have used any of our builds. Put on one zero, their energies agreed within 0.13 meV per atom in nine of ten, but about one magnetic run in fifty ended in another state."}, "notes": ["The moments are spins alone, and a site's is that within a sphere whose radius is about 0.4 of its atom's shortest bond.", "A label such as La1 counts that element's sites, in the structure's order.", "r²SCAN can give a metal moments that are too large, or that the real one lacks, and can choose the wrong order."], "caution": "Some of these results are doubtful; see the notes after them.", "values": {"magnetic_order": "antiferromagnetic", "kind_of_order_is_decided_in_this_method": true, "net_moment_μB_per_formula_unit": 0.0, "site_moments_μB": {"La1": [0.13, -0.13], "La2": [0.16, -0.16], "La3": [0.13, -0.13], "La4": [0.17, -0.17]}, "list_of_orders": [{"order": "the ground state's order (spins opposed in none of the La2–La4 pairs at 6.03 Å and all at 6.06 Å)", "energy_meV_per_magnetic_atom": -4.7}, {"order": "parallel spins (0.2 μB on only half of the La)", "energy_meV_per_magnetic_atom": 0}, {"order": "spins opposed in all of the La2–La4 pairs at 6.03 Å and all at 6.06 Å (0.2 μB on only half of the La)", "energy_meV_per_magnetic_atom": 0.9}, {"order": "no moments", "energy_meV_per_magnetic_atom": 22}]}, "structure": {"cell": {"a": 4.207, "b": 4.273, "c": 11.337}, "sites": [["La", "1a", 0, 0, 0], ["La", "1b", 0, 0.5, 0.289], ["La", "1c", 0.5, 0, 0.5053], ["La", "1d", 0.5, 0.5, 0.7904], ["Cu", "1a", 0, 0, 0.7073], ["Cu", "1b", 0, 0.5, 0.5894], ["Cu", "1c", 0.5, 0, 0.1975], ["Si", "1d", 0.5, 0.5, 0.0812]], "relaxed_in": "r²SCAN", "starting_structure": "a calculated one from the Alexandria database"}, "ground_state": {"method": "r²SCAN", "program": "dft", "energy_above_hull_meV_per_atom": 45}, "notes_on_the_results": {"notes": ["By their coarse meshes of k-points, the list's energies can be several meV off.", "Spins are parallel out to 3.83 Å, and opposed in all of the La3–La4 pairs at 3.87 Å and in none of the La1–La2 pairs at 3.91 Å.", "This is the lowest state found from nine collinear starts. The list's distances and energies, per La, are from rougher runs with fewer k-points, on the structure relaxed from parallel spins. With the full k-points, and relaxed only where that promised a gain, this state lies 4.7 meV per La below parallel spins. Relaxing this order promised next to no gain, so its structure is the one to which the parallel start relaxed."]}}